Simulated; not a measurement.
{"formula": "Fr5AuO2Te", "space_group": "P4/mmm", "property": "refractive index and optical absorption", "method": {"name": "r²SCAN+rVV10 by independent particles, moved to HSE06's gap, without excitons, local fields, phonons or spin–orbit coupling", "program": "dft", "known_error": "In our tests on 54 crystals with direct gaps over 1.2 eV, it missed the refractive index measured below the gap by 3% on average, while Abbe numbers were about a quarter too high, and absorption near the edge was often only half the measured."}, "notes": ["The onsets share the error of HSE06's gap. In our tests on 150 semiconductors to which it gave 1 to 4 eV, HSE06 missed the measured gap by 0.3 eV on average, and was up to about 1 eV too narrow in ionic ones.", "The remaining notes are on the crystal's structure and ground state.", "Nearly all the compounds of Fr from which the hull is built are copies of like elements' compounds, so a missing competing phase is likelier than usual.", "Without spin–orbit coupling, a narrow gap in r²SCAN+rVV10 of a compound of Sb, Te, Hg or Tl can be too wide as well as too narrow."], "caution": "Some of these results are doubtful; see the notes after them.", "structure": {"cell": {"a": 6.053, "c": 9.849}, "sites": [["Fr", "1a", 0, 0, 0], ["Fr", "4i", 0, 0.5, 0.2722], ["Au", "1b", 0, 0, 0.5], ["O", "2g", 0, 0, 0.2966], ["Te", "1c", 0.5, 0.5, 0]], "relaxed_in": "r²SCAN+rVV10", "starting_structure": "a guess, made by putting other elements into another crystal's structure, with its cell estimated from like compounds, by learned potentials and a fit to DFT's volumes"}, "values": {"refractive_index_at_long_wavelengths": 1.97, "electronic_permittivity": 3.87, "refractive_index_at_589_nm": 2.07, "refractive_index_at_589_nm_by_polarisation": {"across c": 2.03, "along c": 2.16}, "birefringence_at_long_wavelengths": 0.086, "birefringence_at_589_nm": 0.123, "abbe_number": null, "onset_of_direct_absorption_at_1_per_μm_eV": 2.88, "onset_above_band_gap_eV": 1.07, "onset_of_direct_absorption_at_10_per_μm_eV": 3.33, "direct_absorption_at_589_nm_per_μm": 0.023, "efficiency_of_an_ideal_solar_cell_0.5_μm_thick_by_direct_absorption_percent": 6.0}, "ground_state": {"method": "r²SCAN+rVV10", "program": "dft", "energy_above_hull_meV_per_atom": 0, "magnetic_order": "none"}, "notes_on_the_results": {"notes": ["Every transition is moved up by 0.96 eV, which makes the least direct gap 1.83 eV, as in HSE06. The band gap in HSE06 is 1.80 eV, and without phonons nothing is absorbed between the two.", "The transition across r²SCAN+rVV10's least direct gap, at Γ, is forbidden or nearly so: its Kane energy 2|p|²/m is under 0.01 eV. The first transition at that point whose mean Kane energy is 1 eV or more lies 2.27 eV higher.", "Direct absorption that is under 1 per μm, but can still matter in a thick piece, begins at the least direct gap of 1.83 eV.", "Some polarisation reaches 1 per μm at 2.53 eV, and each has done so by 2.86 eV. But they don't all reach it at once until 3.20 eV. By axis, it is first reached at 2.86 eV across c and 2.53 eV along c.", "Up to 9 eV, the mean ε₂, smoothed by 0.1 eV, has peaks of 3.1 at 3.5 eV, 3.5 at 4.9 eV, 3.6 at 5.5 eV and 4.2 at 6.2 eV.", "Light of 589 nm lies above the direct gap, so the index there is the real part of a complex one, which we haven't tested and which can change fast with the wavelength. The mean index rises by 0.1121 from 656 to 486 nm, for an Abbe number of 9.6, which doesn't count, since the crystal absorbs at or near those wavelengths.", "Sunlight (AM1.5G) offers 19.5 mA/cm² above the band gap of 1.80 eV, of which a film 500 nm thick on a mirror, with no reflection at its front, absorbs 4.4. With only the radiative loss of a perfect absorber with that gap, a film's efficiency would be 6.0%. That is as uncertain as the absorption near the edge.", "The shift exceeds the gap that it corrects, so the strength of the absorption near the edge is uncertain. If p, d or f levels of Au and Te form a band edge, spin–orbit coupling mixes them, which can brighten a weak or forbidden transition, though not one that parity forbids, and can shrink the spread between polarisations.", "Spin–orbit coupling, which is left out, narrows the band gap by 0.05 eV, but hardly changes the least direct one."]}, "run_times": {"this_property": ["HSE06 single point with band energies (9 atoms, 75 k-points, bands at 3 k-points): 33 s on 32 vCPUs (Intel Xeon).", "r²SCAN+rVV10 single point with independent-particle optics, 2 runs (9 atoms, 96 k-points): 36 s (1 k-point for the optics, 17 empty bands) and 5.9 min (61 empty bands, k·p interpolation between the k-points) on 4 vCPUs (Intel Xeon).", "Together these used 44 vCPU-minutes."]}}